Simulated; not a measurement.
{"formula": "AcCoIO6", "space_group": "P312", "property": "band gap", "method": {"name": "HSE06, without phonons or spin–orbit coupling, but for the values that name the coupling", "program": "dft", "known_error": "In our tests on 44 magnetic insulators of 3d metals, HSE06 missed the measured gap, mostly an edge of absorption, by 0.7 eV on average, and was usually too wide."}, "notes": ["Whether the gap is direct is judged in the zone of the magnetic cell, which is 4 times as large as the crystal's primitive cell and folds its bands.", "Excitations within a partly filled d shell can absorb light far below this gap.", "That is with the moments along c, and is only an estimate, since a magnet's band edges may be other states in the two methods.", "The remaining notes are on the crystal's structure and ground state.", "r²SCAN can choose the wrong magnetic order, or give one to a crystal that really has none."], "caution": "The crystal's structure or ground state is in some doubt; see the notes after the results.", "values": {"band_gap_eV": 2.98, "gap_type": "direct", "least_direct_gap_eV": 2.98, "band_gap_with_spin_orbit_eV": 2.98}, "structure": {"cell": {"a": 5.275, "c": 5.319}, "sites": [["Co", "1a", 0, 0, 0], ["Ac", "1d", "1/3", "2/3", 0.5], ["I", "1e", "2/3", "1/3", 0], ["O", "6l", 0.3599, 0.0553, 0.7958]], "relaxed_in": "r²SCAN", "starting_structure": "a calculated one from the Alexandria database"}, "ground_state": {"method": "r²SCAN", "program": "dft", "energy_above_hull_meV_per_atom": 22, "band_gap_eV": 1.27, "band_gap_with_spin_orbit_eV": 1.28, "magnetic_order": "antiferromagnetic"}, "notes_on_the_results": {"notes": ["Spin–orbit coupling doesn't change the gap in r²SCAN on this structure, and so is taken not to change HSE06's.", "The remaining notes are on the crystal's structure and ground state.", "In its magnetic order, a distortion strains the crystal by up to 0.4% and shifts atoms by up to 0.02 Å, which is averaged out in the structure that is given."]}, "run_times": {"this_property": ["HSE06 single point with band energies (36 atoms, 9 k-points, bands at 2 k-points, spin-polarised): 3.4 min on 32 vCPUs (Intel Xeon)."]}}